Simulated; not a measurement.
{"title": "F• breaking the Ge–Ge back bond of (*Ge)₂GeF₂, on Ge(111), with one F on each top Ge atom (after 1 F₂)", "sort": "a radical's attack on a back bond", "process": "chemical etching, by neutral molecules or atoms in a vacuum, with no ions, light or solvent", "equation": "(*Ge)₂GeF₂ + F(g) → (*Ge)GeF₃ + *Ge•", "notation": "A star marks an atom that is bound to the rest of the solid, a dot a dangling bond, and (g) one molecule or atom in the gas.", "surface": "Ge(111), with one F on each top Ge atom. It was made from the H-ended face, with F in place of each H. The surface had already been through (*Ge)₃GeF + F₂(g) → (*Ge)₂GeF₂ + *GeF. Each earlier step gave the lowest such product that a search found, whatever its barrier.", "molecules": ["F, fluorine atom"], "series": [{"series": "A radical breaks one of a surface atom's bonds (the surface: Ge(111), with one F on each top Ge atom; the site: 1; the bond: to *Ge (a back bond); the atom's end groups: F₂; the atom's bonds to the solid: 2; the atom that the radical attacks: the reacting one; the earlier steps: 1 × F₂)", "what_changes": "the etchant", "here": "F"}, {"series": "A radical breaks one of a surface atom's bonds (the etchant: F; the atom's end groups: F₂; the atom's bonds to the solid: 2; the atom that the radical attacks: the reacting one; the earlier steps: 1 × F₂; the kind of bond: one to the solid)", "what_changes": "the surface and its site, and where an atom has unlike bonds the one that breaks", "here": "Ge(111), with one F on each top Ge atom; site 1; (*Ge)₂GeF₂; bond to *Ge (a back bond)"}, {"series": "A radical breaks one of a surface atom's bonds (the etchant: F; the surface: Ge(111), with one F on each top Ge atom; the site: 1; the atom's end groups at first: F; the atom that the radical attacks: the reacting one; the kind of bond: one to the solid; the earlier steps' gas: F₂)", "what_changes": "the number of earlier steps on that atom", "here": "1, (*Ge)₂GeF₂, bond to *Ge (a back bond)"}, {"series": "A radical breaks one of a surface atom's bonds (the etchant: X; the surface: Ge(111), with one X on each top Ge atom; the site: 1; the bond: to *Ge (a back bond); the atom's end groups: X₂; the atom's bonds to the solid: 2; the atom that the radical attacks: the reacting one; the earlier steps: 1 × X₂)", "what_changes": "the halogen X", "here": "F"}], "method": {"slab": "The slab was cut from the bulk crystal, with 3 bilayers and an H-capped back. The lowest bilayer and its H are held. For this record DFT relaxed all but the 27 held atoms of the slab's 74 (Ge₅₄H₉F₁₁), in a periodic cell of 12.00 by 12.00 Å at 120° (1.25 nm²) that is 25 Å high.", "dft": "Plane-wave PAW DFT, with a cutoff of 570 eV (around which the plane waves fade out), a 2×2 mesh of k-points shifted from Γ by 0.5 and 0.5 of a step, Gaussian smearing of 0.01 eV and a dipole correction. Each gas is one molecule in a box, at the same cutoff. Structures were converged on r²SCAN+rVV10's own forces, to 0.03 eV/Å unless a doubt says otherwise, by our optimiser, in which a learned potential only chooses the next point. Each energy is then a single point with a search for lower electronic states, magnetic ones included. The values in HSE06-D3(BJ), rev-vdW-DF2 and RPBE are such single points on r²SCAN+rVV10's structures, and not those methods' own minima or saddles. RPBE has no dispersion term, so can put a state that dispersion binds, as it does a large adsorbed molecule, far too high.", "search": "Paths were searched with the potential PET-MAD (PET-MAD-S 1.6, learned from r²SCAN without spin), with D3(BJ) added. From 2 choices of reacting atoms it relaxed 99 poses with the bonds half made, tried to climb from 5 of them to saddles, and drove the bonds from 10 other starts, and found 15 paths, repeats included. 3 of the lowest paths were then tried in DFT. A path, or another reaction altogether, may exist. Beside those counts, a second search from 25 new starts, with another learned potential, offered DFT one further path. Paths that begin after some other reaction were refused. Products with no other broken bond were also sought from every side of the bond. In a further try DFT led the etchant to the bond along 5 open lines, which PET-MAD had helped to choose. On a line, one of the etchant's atoms was held near points 0.2 Å apart while the rest relaxed roughly, and was then let go. Saddles were sought freely from the humps of any line that ended as asked. Of 5 starts, 5 gave the step's new bonds with no other change, and none took the etchant to another atom or bond. That gave no whole path that could be used.", "zero_point_terms": "They are harmonic, from the vibrations of 10 atoms at and around the reacting bonds, with all the others held.", "warnings": "The optimiser's points go through the program's interface for dynamics, which can warn of a trajectory's energy whenever the search jumps to an unrelated structure. A real change of electronic state at a given structure shows against its single point, and is then listed as a doubt."}, "known_errors": ["For five abstractions of H from silanes and germane by H or Br atoms in the gas, whose measured activation energies are 0.03 to 0.22 eV, r²SCAN+rVV10 and HSE06-D3(BJ) gave no barrier, and CCSD(T) on r²SCAN+rVV10's paths was 67% too low, so all missed our mark. The highest step of one atom's removal didn't predict the measured activation energies of eight whole etches of Si and SiO₂, and missed our mark. Three of those, all by halogens or their atoms, had a stage for which no path to a stable product was found, and the other five were off by 0.8 eV on average (about 80%).", "In a random 44 steps with a whole barrier, a harder search from another seed moved that by a mean 0.04 eV (3%), and lowered no highest saddle by over 0.05 eV, but in two it found only a barrier 0.3 or 0.5 eV (5 or 48%) higher. Of eight with a partial or stray path, it lowered one by 1.05 eV (75% of those barriers' mean). Of 11 with no barrier, it gave a saddle in one. ", "Energies are electronic ones, extrapolated to no smearing, with no zero-point, thermal or entropy terms and no spin–orbit coupling. They hold for this slab and coverage, and the slab's size wasn't varied for this case.", "A surface that earlier steps prepared may not be in its lowest form. ", "So the lack of a path doesn't show that this step is hard."], "doubts": ["Semilocal DFT spreads an unpaired electron too widely, which usually lowers a radical's barriers, and can remove them.", "In the surface before the step F74 lies 1.8 Å under Ge46, where it may not get directly from the gas.", "Some of these results are doubtful; see the notes after them."], "reacting_bonds": {"mechanism_searched": "The radical binds to the reacting Ge atom, and the bond parts. An attack on the bond's other atom is another step.", "where_the_product's_search_began": "directly", "bonds_to_form": ["Ge46–F75"], "bonds_to_break": ["Ge46–Ge40"]}, "outcome": "No path for this step was found, so the barrier is unknown. The search ended thus: “The etchant had already reacted where the path began.” The product is the lowest that a separate search with the potential found, relaxed by DFT.", "values": [{"quantity": "barrier", "definition": "No path was found.", "eV": null}, {"quantity": "reaction energy", "definition": "The energy of the surface after the step less that of the reactants apart. It's negative where the step releases energy.", "eV": {"r²SCAN+rVV10": -3.29, "HSE06-D3(BJ)": -3.04, "rev-vdW-DF2": -3.45, "RPBE": -3.1}, "agreement": "The slab's 3 methods with dispersion agree on the sign, and span 0.41 eV, or 12% of r²SCAN+rVV10's value. RPBE, without dispersion, has the same sign as r²SCAN+rVV10.", "zero_point_term_to_add_eV": {"r²SCAN+rVV10": 0.05}}], "states": {"about": "All of these are r²SCAN+rVV10's, unless a key names another method. An atom's number is its place in the cell, and a bonded neighbour is any atom within about 1.3 times the sum of the covalent radii, which at a saddle can be a mere contact. Energies count from the surface before the step, with any arriving gas far away. Bader's charges are left out where their basins were doubtful, and on a slab with covalent bonds between like atoms, where their signs can mislead. Löwdin's are on another scale, and are too positive by the electrons that their orbitals miss, as their mean shows. Atoms' moments are Hirshfeld's. A slab's gap and edges are those of the whole thin slab at its k-points, surface states and underside included, so they aren't the material's own. Those points omit Γ, so they can overstate even the slab's gap, and serve only to compare states. The dipole is the whole cell's, and is positive where its positive end is on top.", "in_order": [{"state": "the surface before the step", "is": "a minimum", "lengths_Å": {"Ge46–Ge40": 2.43}, "bonded_neighbours_Å": {"Ge40": "Ge49 2.42, Ge50 2.42, Ge46 2.43, Ge31 2.49", "Ge46": "F64 1.73, F73 1.75, F74 2.31, Ge37 2.43, Ge40 2.43"}, "loewdin_charges_e": {"Ge40": -0.08, "Ge46": 1.14, "mean of all atoms": 0.03}, "gap_eV": {"r²SCAN+rVV10": 1.49, "HSE06-D3(BJ)": 1.86}, "band_edges_from_the_vacuum_eV": {"r²SCAN+rVV10": {"highest_filled": -7.54, "lowest_empty": -6.05}, "HSE06-D3(BJ)": {"highest_filled": -7.86, "lowest_empty": -6.0}}, "dipole_e_Å": -1.97}, {"state": "the arriving gas", "is": "an atom of F", "bonded_neighbours_Å": {"F75": "none"}, "loewdin_charges_e": {"F75": 0.0, "mean of all atoms": 0.0}, "moments_muB": {"molecule": 1.0, "F75": 1.0}}, {"state": "the surface after the step", "is": "a minimum", "energy_eV": -3.29, "lengths_Å": {"Ge46–F75": 1.73, "Ge46–Ge40": 3.62}, "bonded_neighbours_Å": {"Ge40": "Ge49 2.41, Ge50 2.42, Ge31 2.43", "Ge46": "F73 1.70, F64 1.73, F75 1.73, Ge37 2.46", "F75": "Ge46 1.73"}, "loewdin_charges_e": {"Ge40": 0.06, "Ge46": 1.5, "F75": -0.46, "mean of all atoms": 0.03}, "moments_muB": {"cell": 1.0, "Ge40": 0.45}, "gap_eV": {"r²SCAN+rVV10": 0.69, "HSE06-D3(BJ)": 1.03}, "band_edges_from_the_vacuum_eV": {"r²SCAN+rVV10": {"highest_filled": -7.33, "lowest_empty": -6.64}, "HSE06-D3(BJ)": {"highest_filled": -7.62, "lowest_empty": -6.6}}, "dipole_e_Å": -2.0}]}, "structures": {"about": "Positions in Å of the reacting groups and the atoms that hold them, with the vacuum along +z. The minima and saddles are r²SCAN+rVV10's. The slab is periodic in its plane, so two bonded atoms may be printed a cell apart.", "the surface before the step": "Ge31 5.96 8.07 11.71; Ge37 1.97 8.24 14.19; Ge40 6.04 8.24 14.19; Ge46 4.01 7.65 15.38; Ge49 8.03 7.04 14.85; Ge50 6.07 10.57 14.84; F64 4.01 8.64 16.80; F73 4.01 6.05 16.08; F74 4.01 6.26 13.54", "the surface after the step": "Ge31 6.01 8.08 11.62; Ge37 1.91 8.26 14.25; Ge40 5.90 8.15 14.05; Ge46 3.10 7.38 16.22; Ge49 7.89 7.02 14.82; Ge50 5.93 10.44 14.80; F64 4.82 7.41 16.42; F73 2.55 8.09 17.66; F74 3.94 6.26 14.06; F75 2.74 5.70 16.40"}, "notes_on_the_results": {"doubts": ["One of the potential's lowest adsorbed complexes reacted as DFT relaxed it, by this step or another, so there may be a way with no barrier.", "The program warned of the electronic state or energy of the surface after the step (changed spin)."]}, "run_times": ["r²SCAN+rVV10 relaxation, with the learned potential PET-MAD choosing the steps, 9 runs (72 to 75 atoms): 61 to 4,834 s each on 16 vCPUs (AMD EPYC, AMD EPYC 9755, Intel Xeon, Intel Xeon 6975P-C).", "r²SCAN+rVV10 single point, with a search for lower electronic states, 11 runs (72 to 75 atoms): 125 to 1,482 s each on 16 vCPUs (AMD EPYC, AMD EPYC 9755, Intel Xeon, Intel Xeon 6975P-C).", "search for the lowest product with the learned potential PET-MAD and D3(BJ), 2 runs (74 to 75 atoms): 159 to 226 s each on 16 vCPUs (AMD EPYC).", "r²SCAN+rVV10 relaxation of a molecule in the DFT code, with the learned potential PET-MAD choosing the steps, 2 runs (1 to 2 atoms): 16 to 19 s each on 8 vCPUs (AMD EPYC).", "r²SCAN+rVV10 single point of a molecule in the DFT code, with a search for lower electronic states, 2 runs (1 to 2 atoms): 18 to 22 s each on 8 vCPUs (AMD EPYC).", "relaxations with the learned potential PET-MAD and D3(BJ) (74 atoms): 151 s on 8 vCPUs (AMD EPYC).", "search for the step's paths with the learned potential PET-MAD and D3(BJ), 2 runs (75 atoms): 498 to 680 s each on 16 vCPUs (AMD EPYC).", "starts for a second search with the learned potential PET-MAD and D3(BJ), 2 runs (75 atoms): 107 to 196 s each on 8 vCPUs (AMD EPYC, Intel Xeon).", "searches for saddles and their ends with a learned potential, and not DFT, 2 runs (75 atoms): 26 s each on one shared H100.", "single points on a second search's paths with the learned potential PET-MAD and D3(BJ) (75 atoms): 38 s on 4 vCPUs (Intel Xeon).", "r²SCAN+rVV10 search for saddles and their ends in the DFT code, with the learned potential PET-MAD choosing the steps, 3 runs (75 atoms): 3,273 to 17,426 s each on 16 vCPUs (AMD EPYC 9755, Intel Xeon).", "rev-vdW-DF2 single point of a molecule in the DFT code, with a search for lower electronic states (1 atoms): 17 s on 8 vCPUs (AMD EPYC).", "RPBE single point of a molecule in the DFT code, with a search for lower electronic states (1 atoms): 8 s on 8 vCPUs (AMD EPYC).", "HSE06-D3(BJ) single point of a molecule in the DFT code, with a search for lower electronic states (1 atoms): 10 s on 8 vCPUs (AMD EPYC).", "rev-vdW-DF2 single point, with a search for lower electronic states, 3 runs (74 to 75 atoms): 132 to 206 s each on 16 vCPUs (AMD EPYC, Intel Xeon, Intel Xeon 6975P-C).", "RPBE single point, with a search for lower electronic states, 3 runs (74 to 75 atoms): 241 to 303 s each on 16 vCPUs (Intel Xeon).", "HSE06-D3(BJ) single point, with a search for lower electronic states, 3 runs (74 to 75 atoms): 24 to 66 s each on one H100.", "r²SCAN+rVV10 force constants by finite differences in the DFT code, 4 runs (74 to 75 atoms): 646 to 3,344 s each on 16 vCPUs (AMD EPYC, Intel Xeon 6975P-C).", "r²SCAN+rVV10 force constants by finite differences in the DFT code (1 atoms): 24 s on 8 vCPUs (AMD EPYC).", "search for open lines to the bond with the learned potential PET-MAD and D3(BJ) (75 atoms): 416 s on 16 vCPUs (Intel Xeon).", "r²SCAN+rVV10 search for a direct attack in the DFT code, with the learned potential PET-MAD choosing the steps, 5 runs (75 atoms): 3,063 to 13,106 s each on 16 vCPUs (AMD EPYC, AMD EPYC 9755, Intel Xeon).", "search for an intact product with the learned potential PET-MAD and D3(BJ) (75 atoms): 302 s on 16 vCPUs (AMD EPYC)."]}